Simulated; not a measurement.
{"formula": "PtIBr3", "space_group": "Cc", "property": "Bader charges", "method": {"name": "r²SCAN+rVV10, with Bader's analysis of the density", "program": "our DFT code", "known_error": "In our tests on over 100 crystals, our DFT code's and VASP's mean charges of an element differed by 0.01 e in the median, and by about 0.3 e at most, in perchlorates, where our DFT code's match a calculation with all the electrons."}, "notes": ["Sites are numbered by element in the order of the structure's list, and are given only where an element's atoms differ by 0.05 e or more.", "A Bader charge is not an oxidation state: in a salt it's usually smaller, and in an alloy it also counts how the atoms share the space.", "Our own script averages the atoms' charges, and gives any maximum of the density on a bond between two like atoms of a non-metal or metalloid to those atoms.", "The values leave out spin–orbit coupling.", "The remaining notes are on the crystal's structure and ground state.", "With spin–orbit coupling a gap in r²SCAN+rVV10 is usually too narrow, so it needn't be nearer the real one than the gap without."], "caution": "The crystal's structure or ground state is in some doubt; see the notes after the results.", "values": {"mean_charges_e": {"Pt": 0.52, "I": 0.0, "Br": -0.17}, "charges_of_unlike_sites_e": {"Br1": -0.12, "Br2": -0.26, "Br3": -0.13}, "mean_basin_volumes_Å3": {"Pt": 16.7, "I": 40.0, "Br": 30.6}}, "structure": {"cell": {"a": 7.436, "b": 15.23, "c": 6.404, "beta": 125.02}, "sites": [["Pt", "4a", 0, 0.0597, 0], ["I", "4a", 0.2558, 0.1809, 1.0099], ["Br", "4a", 0.2283, 0.0581, 0.4746], ["Br", "4a", 0.2644, 0.329, 0.5048], ["Br", "4a", 0.2691, 0.439, 0.0276]], "relaxed_in": "r²SCAN+rVV10", "starting_structure": "a calculated one from the Alexandria database"}, "ground_state": {"method": "r²SCAN+rVV10", "program": "our DFT code", "energy_above_hull_meV_per_atom": 29, "magnetic_order": "none"}, "notes_on_the_results": {"notes": ["The remaining notes are on the crystal's structure and ground state.", "The crystal's relaxation moved far from the starting structure.", "In our tests on compounds of Rh, Ir, Pd, Pt or Au with oxygen or a halogen, so narrow a gap in r²SCAN+rVV10 was typically 45 to 65% narrower than HSE06's, which may itself be too wide."]}, "run_times": {"this_property": ["Our DFT code, r²SCAN+rVV10 single point with Bader charges (10 atoms, 128 k-points): 24 s on 16 vCPUs (Intel Xeon)."]}}